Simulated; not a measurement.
{"molecule": "TiCl3(NEtMe)", "what": "The cross section and rate for the ionisation of trichloro(ethylmethylamido)titanium by electrons, with its polarisability, in the gas", "formula": "C3H8Cl3NTi", "ligands": {"NEtMe": "ethylmethylamido"}, "about": "Each species is calculated as one molecule in vacuum, in its lowest form found. Molecules are chosen to fill series, and some have never been made.", "series": ["The ions of MCl3(NEtMe), in the gas", "The ions of TiCl3X, in the gas", "The ions of TiClₙ(NEtMe), in the gas", "The ions of TiCl₄₋ₙ(NEtMe)ₙ, in the gas"], "method": {"structure": "The lowest form found of the neutral, a singlet, from starts that the learned potential OrbMol-v2 proposed. It was relaxed in ωB97X-D3(BJ), in PySCF.", "cross_section": "The binary-encounter-Bethe (BEB) model of Kim and Rudd (Phys. Rev. A 50, 3954), a formula with no fitted constant, on the binding and kinetic energies of Hartree–Fock orbitals from PySCF 2.15.1. Those are in def2-TZVP. The level with the largest share (97%) of the orbital that ωB97X-D3(BJ)'s ion lacks is moved to ωB97M-V's vertical ionisation energy, as is any that lies above that, and the others keep Hartree–Fock's energies, which are often too deep. The rates depend strongly on those levels, so they're rougher than the peak. It's the total over all the ions that a collision gives, but leaves out excitation followed by autoionisation. Orbitals of like energies are listed together. Atoms beyond Ne have that basis uncontracted, and SBKJC core potentials, after Huo and Kim (Chem. Phys. Lett. 319, 576). Ionisation from those cores is left out.", "on_G₀W₀'s_levels": "The same sum, on ωB97X-D3(BJ)'s orbitals in that basis, with their binding energies from PySCF's G₀W₀ (density-fitted, by analytic continuation), and with no level moved. Each estimates a band of the photoelectron spectrum, without spin–orbit coupling, though beyond about 20 eV a real band often breaks up into satellites. Levels that DFT puts deeper than 40 eV only keep DFT's energies, and are marked so. A level's make-up is Löwdin's, in the free atoms' orbitals.", "dipole_and_polarisability": "ωB97M-V without its VV10 term, in PySCF, with all electrons in x2c-TZVPPall and diffuse functions. The polarisability is the electronic part alone, from the dipole in small static fields."}, "checks_against_measurements": ["On 1 measured peak cross section of a transition metal's compound, BEB on Hartree–Fock's levels is off by 0.30 Å² (2.0%), but that is too few to judge. BEB on G₀W₀'s levels is off by 9.7%.", "The rates, and the cross sections away from the peak, aren't checked.", "On 23 measured first photoelectron bands of transition metals' compounds (mostly closed shells), G₀W₀ is off by a mean of 0.25 eV (2.6%) and at most 0.7 eV, which passes the limit of 5% that was set beforehand. Their deeper levels aren't checked.", "On 16 measured polarisabilities (of hydrides, halides, three metallocenes and OsO4), ωB97M-V is off by a mean of 0.31 Å³ (3.6%), which passes the limit of 6% that was set beforehand, as do its trends. It had no case like this one, so this counts as unchecked."], "vertical_ionisation_energy_eV": {"ωB97M-V": 9.32, "PBE0-D3(BJ)": 9.12, "r²SCAN-D4": 8.96, "B2GP-PLYP-D3(BJ)": 9.36}, "Hartree–Fock_orbitals_[binding_eV,kinetic_eV,electrons]": [[10.7, 42.4, 2, "moved to the ionisation energy"], [12.2, 23.9, 2], [12.5, 25.7, 2], [12.9, 26.0, 4], [13.4, 24.1, 4], [13.7, 34.5, 2], [14.1, 31.7, 6], [14.6, 26.3, 2], [14.9, 32.0, 2], [15.6, 28.7, 2], [16.1, 33.0, 2], [17.1, 32.0, 2], [18.0, 30.0, 2], [18.6, 29.2, 2], [22.5, 38.6, 2], [25.4, 38.2, 2], [28.2, 37.6, 2], [29.2, 16.0, 6], [33.3, 47.7, 2], [54.0, 66.3, 6], [84.4, 37.7, 2], [306.7, 435.9, 6], [424.2, 601.9, 2]], "BEB_cross_section_Å²": {"10 eV": 0.0883, "12 eV": 0.359, "15 eV": 2.04, "20 eV": 6.96, "30 eV": 14.0, "50 eV": 20.1, "70 eV": 21.4, "100 eV": 21.0, "200 eV": 16.7, "500 eV": 9.81, "1000 eV": 5.95}, "its_peak": {"eV": 76, "Å²": 21.5}, "BEB_rate_coefficient_for_Maxwellian_electrons_m³_per_s": {"kT = 2 eV": {"value": 3.3e-16, "with_the_methods'_highest_and_lowest_ionisation_energies": [3.3e-16, 3.8e-16]}, "kT = 3 eV": {"value": 3.2e-15, "with_the_methods'_highest_and_lowest_ionisation_energies": [3.2e-15, 3.4e-15]}, "kT = 5 eV": {"value": 2.4e-14, "with_the_methods'_highest_and_lowest_ionisation_energies": [2.4e-14, 2.5e-14]}, "kT = 10 eV": {"value": 1.4e-13, "with_the_methods'_highest_and_lowest_ionisation_energies": [1.4e-13, 1.4e-13]}}, "on_G₀W₀'s_levels": {"G₀W₀_levels_[binding_eV,kinetic_eV,electrons,make-up]": [[9.7, 44.6, 2, "49% N 2p, 22% Cl 3p"], [11.2, 24.3, 2, "99% Cl 3p"], [11.6, 26.8, 4, "83% Cl 3p"], [12.1, 27.6, 4, "74% Cl 3p"], [12.4, 25.9, 2, "84% Cl 3p"], [12.7, 33.7, 6, "64% Cl 3p"], [13.2, 35.4, 2, "31% C 2p, 28% Cl 3p"], [13.4, 27.9, 2, "59% Cl 3p"], [13.9, 33.1, 2, "53% C 2p, 28% H 1s"], [14.7, 29.6, 2, "63% C 2p, 31% H 1s"], [15.0, 33.5, 2, "53% C 2p, 26% H 1s"], [15.7, 32.8, 2, "51% C 2p, 21% N 2p"], [16.6, 31.3, 2, "50% C 2p, 23% N 2p"], [17.0, 29.2, 2, "52% C 2p, 22% H 1s"], [20.1, 39.6, 2, "32% H 1s, 25% C 2p"], [22.5, 39.3, 2, "37% C 2s, 29% H 1s"], [24.2, 16.2, 6, "90% Cl 3s"], [24.7, 38.6, 2, "53% C 2s, 25% H 1s"], [28.3, 48.3, 2, "42% N 2s, 27% C 2s"], [46.1, 65.1, 6, "98% Ti 3p", "DFT's"], [71.4, 37.0, 2, "97% Ti 3s", "DFT's"], [280.7, 435.5, 6, "99% C 1s", "DFT's"], [393.2, 601.4, 2, "100% N 1s", "DFT's"]], "BEB_cross_section_Å²": {"10 eV": 0.0326, "12 eV": 0.43, "15 eV": 3.32, "20 eV": 9.06, "30 eV": 17.0, "50 eV": 23.4, "70 eV": 24.6, "100 eV": 23.9, "200 eV": 18.8, "500 eV": 10.9, "1000 eV": 6.61}, "its_peak": {"eV": 72, "Å²": 24.6}, "BEB_rate_coefficient_for_Maxwellian_electrons_m³_per_s": {"kT = 2 eV": 4.6e-16, "kT = 3 eV": 4.4e-15, "kT = 5 eV": 3.1e-14, "kT = 10 eV": 1.7e-13}, "agreement": "Its first level, at 9.71 eV, is 4% above ωB97M-V's vertical ionisation energy. Its peak is 15% above that on Hartree–Fock's levels, and its rate at kT = 3 eV is 38% above theirs."}, "in_ωB97M-V": {"dipole_moment_D": 4.31, "mean_polarisability_Å³": 18.9}, "atoms_in_ωB97X-D3(BJ)_Å": "Ti 0.000 0.000 0.000; Cl -0.887 -1.408 -1.446; Cl 0.366 1.955 -0.905; Cl 1.842 -0.846 0.870; C -0.931 -1.002 3.486; C -1.435 -1.023 2.047; N -1.199 0.237 1.334; C -1.971 1.388 1.765; H -1.082 -1.987 3.952; H -1.468 -0.258 4.093; H 0.143 -0.766 3.511; H -2.513 -1.257 1.995; H -0.927 -1.835 1.496; H -3.050 1.156 1.733; H -1.704 1.680 2.794; H -1.772 2.239 1.101", "run_times": ["ωB97X-D3(BJ) relaxations of a neutral species, with its vibrations, and its single points in four functionals and with spin–orbit coupling, and its ions at that structure, its Hartree–Fock orbitals and its dipole in small fields, in PySCF (16 atoms): 1,107 s on 8 vCPUs (AMD EPYC).", "ωB97X-D3(BJ) single points of a neutral and its cation, with the neutral's Hartree–Fock orbitals and G0W0 levels, in PySCF (16 atoms): 230 s on 8 vCPUs (Intel Xeon)."]}